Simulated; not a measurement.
{"conductor": "TaAs (TaAs type)", "space_group": "I4_1md (109)", "shape": "a free-standing (112) film whose faces are the two unlike sides of one cut, with the upper ending in Ta", "atoms_in_the_bare_cut's_repeat": "Ta10As10", "nominal_thickness_nm_at_r²SCAN's_lattice": 1.12, "series": ["The (112) films of TaAs (TaAs type) whose faces are the two unlike sides of one cut, with the upper ending in Ta", "Conductors' bare films of about 1.15 nm in thickness"], "about": "The ballistic conductance counts the channels that are open along the current, with the atoms at rest. It's the most that this perfect periodic structure could pass, with ideal contacts, and isn't a resistivity: a real line conducts far less once it's longer than a mean free path, and roughness can scatter its surface's states most.", "method": "Plane-wave PAW DFT in VASP, in r²SCAN, PBEsol, RPBE and PBEsol+SOC, at 450 eV, with the datasets As and Ta_pv, about 15 Å of vacuum and no dipole correction. The structure is r²SCAN's, and in PBEsol and RPBE it's scaled evenly to that method's own bulk volume, without being relaxed again. PBEsol+SOC adds spin–orbit coupling to PBEsol's converged potential, without further self-consistency. The self-consistent run, which gives the work function, has a Gaussian smearing of 0.06 eV, and k-points that span 60 Å or more. In its fixed potential we took the bands and their slopes at 120 k-points in r²SCAN. Our own script then continued each level linearly across its cell of that mesh, found the chemical potential at 300 K, and averaged the number of open channels over the electrons' energies. The bulk's values are calculated likewise, along the same direction, with our tests' finer mesh and shorter step, which may still leave them a few per cent too high. The nominal thickness is that of a layer that holds the conductor's atoms at the bulk's mean volume for an atom. The excess energy is at 0 K, over as much of the bulk crystal as its atoms make. 1 fΩ m² is 10⁻¹⁵ Ω m², and one quantum is 77.5 µS.", "structure_found_by": "It's a flat cut through the crystal. It keeps r²SCAN's bulk lattice along its plane, in the shortest repeat. PBEsol relaxed all its atoms, both as cut and from a shaken start with no symmetry. The shaken one ended no lower, to within 7 meV, so r²SCAN then relaxed the other. Longer repeats and other packings weren't searched, so it needn't be the lowest form, and a real film might reconstruct or break up. r²SCAN's relaxation has 0.1 eV of smearing, and k-points that span 40 Å or more. With those it also tried a start with parallel moments and one with mixed signs. The cell is 0.145 eV lower with moments, so it was relaxed again with them, and the other methods start from those. Each method's final run also started from larger moments, whose state is taken, with no further relaxation, if it's over 3 meV lower. Another magnetic order may be lower still.", "tests": "Our sums gave free electrons' exact conductance within 1% in one, two and three dimensions, but they can miscount at a node or a small gap, usually upwards, unless the mesh there is very fine. Several metals' bulk conductances are within about 1% of those that a second code, our DFT code, gave by another method, and CoSi's and CuAl2's within 3%. A finer mesh moved most tested bulks' by at most about 1%. In seven films, of Cu, Ru, Mo, NiAl, MoP, CoSi and NbAs, a cutoff of 600 eV, 5 Å more vacuum, denser k-points or a finer mesh for the bands moved r²SCAN's conductance by at most 1.1%, its excess energy by 0.4% and its work function by 0.03 eV (0.7%). ", "lab_check": "The conductance hasn't been checked against measurements. The work functions missed our check, on 24 clean faces of ten elements, in films of 1.5 nm or more, against Derry, Kern and Worth's recommended values (as arXiv:1902.07811 quotes them). On average r²SCAN's were 0.28 eV (5.9%) off, PBEsol's 0.20 eV (4.2%) and RPBE's 0.41 eV (8.7%), mostly too low, where our mark was 5%. Their changes between faces were 38 to 43% off, against a mark of 35%, though about 89% had the right sign.", "doubts": ["Some of these results are doubtful; see the notes after them."], "results": {"r²SCAN": {"ballistic_conductance_along": {"[1-10]": {"in_quanta_of_2e2_over_h_per_nm_of_width": 0.898, "per_area_of_the_cross_section_per_fOhm_m2": 0.0619, "the_bulk's_per_fOhm_m2": 0.0411, "over_the_bulk's": 1.5, "quanta_with_the_chemical_potential_shifted_by_eV": {"-0.2": 1.58, "-0.1": 1.1, "+0.1": 2.05, "+0.2": 3.15}, "percent_in_the_up_spin": 54, "conductivity_over_the_bulk's_if_all_states_had_one_lifetime": 0.385}, "[11-1]": {"in_quanta_of_2e2_over_h_per_nm_of_width": 0.99, "per_area_of_the_cross_section_per_fOhm_m2": 0.0682, "the_bulk's_per_fOhm_m2": 0.0241, "over_the_bulk's": 2.83, "quanta_with_the_chemical_potential_shifted_by_eV": {"-0.2": 1.09, "-0.1": 0.834, "+0.1": 2.19, "+0.2": 3.73}, "percent_in_the_up_spin": 41, "conductivity_over_the_bulk's_if_all_states_had_one_lifetime": 1.17}}, "density_of_states_at_the_chemical_potential_per_eV_and_atom_of_the_conductor": 0.227, "the_bulk's_density_of_states": 0.0314, "mean_of_the_two_faces'_work_functions_eV": 4.2, "excess_energy_eV_per_atom": 0.373, "excess_energy_per_nominal_surface_J_m2": 1.93, "moments_in_the_atoms'_spheres_muB": {"least": -0.02, "most": 0.59, "sum": 2.34}}, "PBEsol": {"lengths_scaled_by": 0.994, "ballistic_conductance_along": {"[1-10]": {"in_quanta_of_2e2_over_h_per_nm_of_width": 3.48, "per_area_of_the_cross_section_per_fOhm_m2": 0.241, "the_bulk's_per_fOhm_m2": 0.0407, "over_the_bulk's": 5.92, "quanta_with_the_chemical_potential_shifted_by_eV": {"-0.2": 2.8, "-0.1": 4.29, "+0.1": 2.83, "+0.2": 2.36}, "conductivity_over_the_bulk's_if_all_states_had_one_lifetime": 2.01}, "[11-1]": {"in_quanta_of_2e2_over_h_per_nm_of_width": 2.86, "per_area_of_the_cross_section_per_fOhm_m2": 0.198, "the_bulk's_per_fOhm_m2": 0.0245, "over_the_bulk's": 8.08, "quanta_with_the_chemical_potential_shifted_by_eV": {"-0.2": 3.1, "-0.1": 4.07, "+0.1": 3.51, "+0.2": 2.43}, "conductivity_over_the_bulk's_if_all_states_had_one_lifetime": 3.9}}, "density_of_states_at_the_chemical_potential_per_eV_and_atom_of_the_conductor": 0.656, "the_bulk's_density_of_states": 0.0321, "mean_of_the_two_faces'_work_functions_eV": 4.23, "excess_energy_eV_per_atom": 0.409, "excess_energy_per_nominal_surface_J_m2": 2.14, "moments_in_the_atoms'_spheres_muB": "none"}, "RPBE": {"lengths_scaled_by": 1.0099, "ballistic_conductance_along": {"[1-10]": {"in_quanta_of_2e2_over_h_per_nm_of_width": 2.29, "per_area_of_the_cross_section_per_fOhm_m2": 0.156, "the_bulk's_per_fOhm_m2": 0.0408, "over_the_bulk's": 3.83, "quanta_with_the_chemical_potential_shifted_by_eV": {"-0.2": 1.38, "-0.1": 1.78, "+0.1": 2.38, "+0.2": 3.02}, "percent_in_the_up_spin": 53, "conductivity_over_the_bulk's_if_all_states_had_one_lifetime": 1.02}, "[11-1]": {"in_quanta_of_2e2_over_h_per_nm_of_width": 2.96, "per_area_of_the_cross_section_per_fOhm_m2": 0.202, "the_bulk's_per_fOhm_m2": 0.0245, "over_the_bulk's": 8.23, "quanta_with_the_chemical_potential_shifted_by_eV": {"-0.2": 1.38, "-0.1": 2.11, "+0.1": 2.61, "+0.2": 2.87}, "percent_in_the_up_spin": 47, "conductivity_over_the_bulk's_if_all_states_had_one_lifetime": 3.66}}, "density_of_states_at_the_chemical_potential_per_eV_and_atom_of_the_conductor": 0.662, "the_bulk's_density_of_states": 0.0355, "mean_of_the_two_faces'_work_functions_eV": 4.06, "excess_energy_eV_per_atom": 0.325, "excess_energy_per_nominal_surface_J_m2": 1.65, "moments_in_the_atoms'_spheres_muB": {"least": -0.01, "most": 0.51, "sum": 1.76}}, "PBEsol+SOC": {"lengths_scaled_by": 0.994, "ballistic_conductance_along": {"[1-10]": {"in_quanta_of_2e2_over_h_per_nm_of_width": 3.4, "per_area_of_the_cross_section_per_fOhm_m2": 0.236, "the_bulk's_per_fOhm_m2": 0.0314, "over_the_bulk's": 7.49, "quanta_with_the_chemical_potential_shifted_by_eV": {"-0.2": 2.5, "-0.1": 3.71, "+0.1": 2.64, "+0.2": 1.9}, "conductivity_over_the_bulk's_if_all_states_had_one_lifetime": 3.31}, "[11-1]": {"in_quanta_of_2e2_over_h_per_nm_of_width": 2.76, "per_area_of_the_cross_section_per_fOhm_m2": 0.191, "the_bulk's_per_fOhm_m2": 0.0214, "over_the_bulk's": 8.95, "quanta_with_the_chemical_potential_shifted_by_eV": {"-0.2": 2.79, "-0.1": 3.46, "+0.1": 2.38, "+0.2": 2.06}, "conductivity_over_the_bulk's_if_all_states_had_one_lifetime": 4.76}}, "density_of_states_at_the_chemical_potential_per_eV_and_atom_of_the_conductor": 0.706, "the_bulk's_density_of_states": 0.038}}, "agreement_on_the_conductance_per_area": {"[1-10]": {"range_across_methods_as_percent_of_their_mean": 103, "it_is": "above the bulk's in every method"}, "[11-1]": {"range_across_methods_as_percent_of_their_mean": 81, "it_is": "above the bulk's in every method"}}, "inside_the_film": {"about": "In r²SCAN. The shares of the conductance along [1-10] weigh each state by its projections on the atoms' spheres, which favour d orbitals.", "layers": 10, "spacings_of_the_top_layers_in_the_bulk_and_here_A": [[0.372, -0.158], [1.878, 2.071], [0.372, 0.545]], "percent_of_the_conductance_by_layer_from_the_top": [["Ta2", 30.9], ["As2", 2.7], ["Ta2", 12.7], ["As2", 2.0], ["Ta2", 10.0], ["As2", 1.9], ["Ta2", 12.3], ["As2", 2.1], ["Ta2", 23.4], ["As2", 2.0]]}, "structure_in_r²SCAN": {"repeat_A": [[4.8713, 0.0, 0.0], [0.0, 6.3454, 0.0]], "currents'_directions": {"[1-10]": [1.0, 0.0, 0.0], "[11-1]": [0.0, -1.0, 0.0]}, "atoms_A": [["As", 3.794, 0.284, 7.356], ["As", 2.295, 3.456, 7.356], ["Ta", 1.335, 5.755, 8.02], ["Ta", -0.117, 2.582, 8.02], ["As", 1.214, 1.291, 9.777], ["As", 0.004, 4.464, 9.777], ["Ta", 3.65, 0.388, 10.081], ["Ta", 2.439, 3.561, 10.081], ["As", 3.644, 2.217, 12.032], ["As", 2.445, 5.39, 12.032], ["Ta", 1.211, 1.308, 12.364], ["Ta", 0.007, 4.481, 12.364], ["As", 1.249, 3.14, 14.188], ["As", -0.031, -0.033, 14.188], ["Ta", 3.669, 2.258, 14.733], ["Ta", 2.42, 5.431, 14.733], ["As", 3.609, 4.092, 16.804], ["As", 2.48, 0.919, 16.804], ["Ta", 1.145, 3.186, 16.646], ["Ta", 0.073, 0.013, 16.646]], "their_moments_muB": [-0.01, -0.01, 0.48, 0.48, -0.01, -0.01, 0.04, 0.04, 0.0, 0.0, 0.04, 0.04, 0.0, 0.0, 0.04, 0.04, -0.02, -0.02, 0.58, 0.58]}, "notes_on_the_results": {"doubts": ["It has moments in r²SCAN, unlike the bulk in these runs. r²SCAN tends to overestimate a metal's moments, so they may be too large or spurious.", "The methods differ by over half on the largest moment, which is part of their spread.", "In r²SCAN the conductance changes by over half within 0.1 eV of the chemical potential, so a small error in the levels would move it much."]}, "run_times": ["r²SCAN relaxation of a bulk crystal, in VASP, 2 runs (4 atoms): 40 to 210 s each on 16 vCPUs (AMD EPYC, Intel Xeon).", "r²SCAN bands of a bulk crystal, in VASP (4 atoms): 4,502 s on 32 vCPUs (Intel Xeon).", "PBEsol relaxation of a bulk crystal, in VASP, 2 runs (4 atoms): 20 to 116 s each on 16 vCPUs (AMD EPYC).", "PBEsol bands of a bulk crystal, in VASP (4 atoms): 2,964 s on 32 vCPUs (AMD EPYC).", "RPBE relaxation of a bulk crystal, in VASP, 2 runs (4 atoms): 23 to 119 s each on 16 vCPUs (AMD EPYC).", "RPBE bands of a bulk crystal, in VASP (4 atoms): 3,345 s on 32 vCPUs (AMD EPYC).", "PBEsol bands with spin–orbit coupling of a bulk crystal, in VASP (4 atoms): 20,873 s on 32 vCPUs (Intel Xeon).", "PBEsol relaxation of a film, in VASP, 2 runs (20 atoms): 413 to 816 s each on 32 vCPUs (AMD EPYC, Intel Xeon).", "r²SCAN relaxation of a film, in VASP, 2 runs (20 atoms): 1,323 to 1,479 s each on 32 vCPUs (AMD EPYC, Intel Xeon).", "r²SCAN single point of a film, in VASP, 3 runs (20 atoms): 780 to 1,367 s each on 32 vCPUs (AMD EPYC).", "r²SCAN relaxation of a film, in VASP, which ended unfinished (20 atoms): 3,429 s on 32 vCPUs (AMD EPYC).", "r²SCAN bands of a film, in VASP (20 atoms): 6,879 s on 32 vCPUs (AMD EPYC).", "r²SCAN single point of a bulk crystal, in VASP (4 atoms): 660 s on 16 vCPUs (Intel Xeon).", "PBEsol bands of a film, in VASP (20 atoms): 2,319 s on 32 vCPUs (AMD EPYC).", "PBEsol single point of a film, in VASP (20 atoms): 1,477 s on 32 vCPUs (AMD EPYC).", "PBEsol single point of a bulk crystal, in VASP (4 atoms): 321 s on 16 vCPUs (AMD EPYC).", "RPBE bands of a film, in VASP (20 atoms): 2,605 s on 32 vCPUs (AMD EPYC).", "RPBE single point of a film, in VASP (20 atoms): 768 s on 32 vCPUs (AMD EPYC).", "RPBE single point of a bulk crystal, in VASP (4 atoms): 257 s on 16 vCPUs (AMD EPYC).", "PBEsol bands with spin–orbit coupling of a film, in VASP (20 atoms): 3,499 s on 32 vCPUs (Intel Xeon)."]}